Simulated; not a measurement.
{"formula": "NaBH4", "space_group": "P4_2/nmc", "property": "relaxed structure and ground state", "method": {"name": "PBE0", "program": "dft", "in_general": "The crystal is relaxed with density functional theory in a plane-wave PAW code, using PBE0, a hybrid functional with a quarter of exact exchange, with spin. DFT starts from a learned potential's guess (PET-MAD or PET-OMat) where that lies near the starting structure, and from the starting structure too where the guess goes far. A few collinear magnetic orders are tried wherever a moment survives, and the relaxation keeps the starting symmetry unless such an order lowers it. All this is at 0 K, for perfectly ordered crystals, without zero-point energy, spin–orbit coupling, a Hubbard U or long-range dispersion forces. Here r²SCAN relaxes each crystal first and searches its magnetic orders. PBE0 then relaxes it again on a coarser k-mesh, and its energy is corrected to the usual mesh by the change that r²SCAN shows between the two. In HSE06, where we tested it, that leaves an error of about 2 meV per atom in an insulator, and up to 20 in a metal. Where both functionals give a crystal no moments and a gap of over 0.15 eV, and r²SCAN shows that the coarser mesh displaces its structure, that is corrected in the same way.", "caveats": ["At room temperature it is cubic, with its BH₄ ions oriented at random. This is the ordered tetragonal form that it takes when cold."]}, "values": {"volume_Å3_per_atom": 9.13, "density_g_per_cm3": 1.15, "formation_energy_eV_per_atom": -0.353, "band_gap_eV": 8.36, "least_direct_gap_eV": 8.41, "magnetic_order": "none"}, "structure": {"origin_choice": 2, "cell": {"a": 4.333, "c": 5.836}, "sites": [["Na", "2a", 0.75, 0.25, 0.75], ["B", "2b", 0.75, 0.25, 0.25], ["H", "8g", 0.25, 0.5192, 0.6301]], "relaxed_in": "PBE0", "starting_structure": "a calculated one from the Materials Project", "before_relaxation": {"space_group": "P4_2/nmc", "origin_choice": 2, "cell": {"a": 4.276, "c": 5.799}, "sites": [["Na", "2a", 0.75, 0.25, 0.75], ["B", "2b", 0.75, 0.25, 0.25], ["H", "8g", 0.25, 0.5168, 0.6293]]}}, "notes_on_the_results": {"notes": ["Relaxed NaBH₄: space group P4_2/nmc, 12 atoms in the primitive cell, 9.13 Å³ per atom, 1.15 g/cm³", "Neighbours: Na has 12 H (4 at 2.43 and 8 at 2.56 Å). B has 4 H at 1.22 Å. H has 1 B at 1.22 Å and 3 Na (1 at 2.43 and 2 at 2.56 Å).", "Formation energy: −0.353 eV per atom, from bcc Na (space group Im-3m), α-rhombohedral B (space group R-3m) and H₂ molecules.", "Magnetism: no moments.", "r²SCAN had relaxed the crystal to 8.92 Å³ per atom.", "Band gap (PBE0): 8.36 eV, indirect, from Γ to a point near k = (0, 0, 0.21). At their nearest, the two edges' k-points lie 0.23 Å⁻¹ apart. The least direct gap is 8.41 eV, at a point near k = (0, 0, 0.18). On this structure r²SCAN's gap is 6.84 eV, and its least direct gap is 6.89 eV. Here k is in the reciprocal axes of the conventional cell."]}, "run_times": {"this_calculation": ["r²SCAN single point, 3 runs (12 atoms): from 3 s (32 k-points) to 4 s (360 k-points) on 4 vCPUs, summing to 11 s.", "r²SCAN relaxation (12 atoms, 96 k-points, 8 steps): 6 s on 4 vCPUs (Intel Xeon).", "r²SCAN relaxation (12 atoms, 360 k-points, 2 steps): 3 s on 16 vCPUs (AMD EPYC).", "PBE0 relaxation (12 atoms, 32 k-points, 9 steps): 10 s on 16 vCPUs (AMD EPYC).", "r²SCAN single point with band energies, 2 runs (12 atoms, 96 k-points): 4 s (bands at 17 k-points) and 5 s (bands at 78 k-points) on 4 vCPUs (AMD EPYC).", "PBE0 single point with band energies (12 atoms, 54 k-points, bands at 4 k-points): 7 s on 16 vCPUs (Intel Xeon).", "Together these used 7.1 vCPU-minutes."]}}